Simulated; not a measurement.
{"material": "P6/mmm CoSn(0001) on P6/mmm SrPd₅(0001)", "family": "joints between two conductors", "design": {"substrate": "SrPd5", "film": "CoSn", "fit": 1}, "method": "One abrupt interface between two stoichiometric slabs in vacuum, at 0 K, with the film strained to the substrate. Indices are on the axes of each space group's standard setting. Each crystal was relaxed beforehand in r²SCAN+rVV10 in VASP. The learned potential PET-MAD ranked its faces and endings, and with D3 chose the arrangement, and but for magnetic metals and some other magnets set the film's thinning and inner displacements and each slab's far face, which DFT holds as they are. r²SCAN+rVV10 in our DFT code (PAW, 480 eV, dipole correction) relaxed up to 6 Å on each side of the interface, and the same atoms of each slab alone, for up to three pairs of endings. The values are those of the pair with the highest work of separation less the cost of its two cuts, which is the potential's less what the bare slabs gain in DFT.", "check_against_measurements": {"summary": "The works were compared with published values for 30 pairs. The 6 pairs of solid elements, whose values rest on estimated surface energies, were 0.27 J/m² off (root mean square), but the 24 of a metal on a carbide, nitride or boride, mostly measured as liquid drops and then raised by 28% (the median by which the solid metals' calculated surface energies exceed their liquids' measured surface tensions), were 1.3 J/m² too high on average, and their differences hardly beat predicting none (1.15 against 1.26 J/m²). The work functions of 41 faces, nearly all of elements, were 0.31 eV off, and 0.11 eV too low on average. Works between other compounds, and the distance, are unchecked. About a fifth of the library was added after this comparison: most of its magnets, ordered alloys and semimetals, every crystal of over 24 atoms, and those with Pr, Nd or a noble gas.", "properties": {"work of separation": {"bar": "missed, with an error in a change of 1.18 J/m², against a bar of 0.45 and 1.44 for predicting no change", "least_change_taken_as_resolved": "1.45 J/m²"}, "contact potential": {"bar": "missed, with an error in a change of 0.41 eV, against a bar of 0.30 and 0.82 for predicting no change", "least_change_taken_as_resolved": "0.45 eV"}}}, "warnings": ["CoSn is taken to have no magnetic order, and so has no spin here, whether or not r²SCAN would give it a moment.", "Nothing tests how far the two crystals would react in time, or whether this interface could be grown. Other faces, endings or oxygen contents can give very different values."], "substrate": {"formula": "SrPd5", "space_group": "P6/mmm", "lattice_lengths_A": [5.387, 5.387, 4.39], "face": "(0001)", "cells_in_the_ending": 1, "outer_planes_before_relaxing": "Pd₃, SrPd₂ at 2.2 Å", "on_the_relaxed_bare_face": "each element's outermost atom lies at a depth of 0.0 Å for Pd and 2.0 Å for Sr", "bare_work_function_eV": 5.1}, "film": {"formula": "CoSn", "space_group": "P6/mmm", "lattice_lengths_A": [5.231, 5.231, 4.174], "face": "(0001)", "cells_in_the_ending": 1, "outer_planes_before_relaxing": "Sn, Co₃Sn at 2.1 Å (the cut goes through a plane of Sn₂, and leaves it partly filled, with Sn)", "on_the_relaxed_bare_face": "each element's outermost atom lies at a depth of 0.0 Å for Sn and 1.9 Å for Co", "note": "The lattice lengths are the unstrained crystal's, and the bare levels the strained film's.", "bare_work_function_eV": 4.6}, "fit": "1 cell of CoSn(0001) on 1 of SrPd₅(0001), with [2-1-10] along [11-20], in 25.1 Å² and 36 atoms; the film is strained by +3.0% and +3.0% in the plane and −1.5% along its normal", "values": {"work_of_separation_J_per_m2": 3.93, "shortest_distance_across_A": 2.72, "contact_potential_eV": -0.49}, "standard_errors": {"work_of_separation_J_per_m2": 0.08, "contact_potential_eV": 0.07, "shortest_distance_across_A": 0.11}, "definitions": {"work_of_separation_J_per_m2": "The energy to part the interface into two relaxed slabs, with the film still strained.", "shortest_distance_across_A": "The shortest distance between an atom of the substrate and one of the film.", "contact_potential_eV": "The film's work function less the substrate's, on the bare faces that join.", "standard_errors": "Rough allowances for tied endings, a field in a slab, charge in r²SCAN's bands or a semimetal's gap on the k-mesh. They aren't statistical, and leave out the method's own error."}, "search": ["the learned potential PET-MAD, with D3's dispersion, relaxed 48 placings of 6 pairs of endings, and has a work of separation of 4.13 J/m² for this one", "SrPd₅ ends, before relaxing and in one cell of its face, in Pd₃, SrPd₂ at 2.2 Å", "CoSn ends, before relaxing and in one cell of its face, in Sn, Co₃Sn at 2.1 Å (the cut goes through a plane of Sn₂, and leaves it partly filled, with Sn)"], "other_endings": ["in the same DFT with CoSn ending in Co₃Sn, Sn₂ at 2.1 Å, which ranks 0.11 J/m² behind: contact potential −0.35 eV and work of separation 3.77 J/m², with a bare work function of 4.75 eV for CoSn and Co–Pd nearest across (its joined cell's furthest atom, of Sn, moved 0.21 Å)", "in the same DFT with SrPd₅ ending in SrPd₂, Pd₃ at 2.2 Å and CoSn ending in Co₃Sn, Sn₂ at 2.1 Å, which ranks 0.76 J/m² behind: contact potential +0.84 eV and work of separation 3.11 J/m², with a bare work function of 3.91 eV for SrPd₅, a bare work function of 4.75 eV for CoSn and Co–Pd nearest across (its joined cell's furthest atom, of Sr, moved 0.50 Å)", "another pair of endings ties with the first, in this ranking or in the potential's alone, so its values could have come first"], "bonding": "shortest distance across 2.72 Å (Sn–Pd, the film's atom first); contacts within 1.17 times their covalent radii and 0.7 Å of both atoms' shortest: Sn–Pd 35.8 per nm² at 2.72–2.79 Å, Co–Pd 23.9 per nm² at 2.82–2.83 Å, Sn–Sr 4.0 per nm² at 3.22 Å", "structure": {"cell_A": [[5.387, 0.0, 0.0], [-2.694, 4.666, 0.0], [0.0, 0.0, 38.4]], "symbols": "Sr Pd Pd Pd Pd Pd Sr Pd Pd Pd Pd Pd Sr Pd Pd Pd Pd Pd Sn Co Co Co Sn Sn Sn Co Co Co Sn Sn Sn Co Co Co Sn Sn", "substrate_atoms": 18, "positions_from_the_learned_potential_A": [[-0.0, 0.0, 7.71], [0.0, 3.12, 7.41], [2.69, 1.56, 7.41], [-1.35, 2.33, 9.62], [2.69, 0.0, 9.62], [1.35, 2.33, 9.62], [5.39, 0.0, 11.87], [0.0, 3.11, 11.79], [2.69, 1.56, 11.79], [-1.34, 2.33, 14.0], [2.7, 0.0, 14.0], [1.35, 2.33, 14.0], [5.38, 0.0, 15.72], [-0.01, 3.12, 16.24], [2.7, 1.56, 16.23], [4.03, 2.34, 18.51], [2.68, 0.01, 18.51], [1.34, 2.34, 18.5], [2.68, 1.56, 30.99], [2.68, 3.2, 29.05], [4.11, 0.74, 29.05], [1.26, 0.74, 29.05], [-0.01, 3.12, 29.22], [2.68, 1.57, 27.08], [5.38, 0.01, 26.98], [2.69, 3.12, 24.97], [4.03, 0.79, 24.97], [1.33, 0.79, 24.97], [-0.01, 3.12, 24.98], [2.68, 1.57, 22.96], [5.38, 0.01, 22.88], [2.69, 3.03, 20.9], [3.96, 0.83, 20.9], [1.41, 0.83, 20.9], [-0.01, 3.12, 20.85], [5.38, 0.01, 18.93]], "relaxed_positions_A": [[-0.0, 0.0, 7.71], [0.0, 3.12, 7.41], [2.69, 1.56, 7.41], [-1.35, 2.33, 9.62], [2.69, 0.0, 9.62], [1.35, 2.33, 9.62], [5.39, 0.0, 11.87], [0.0, 3.11, 11.79], [2.69, 1.56, 11.79], [-1.35, 2.33, 13.99], [2.69, 0.0, 13.99], [1.35, 2.33, 13.98], [5.39, 0.0, 15.74], [0.0, 3.11, 16.23], [2.69, 1.56, 16.22], [4.03, 2.33, 18.55], [2.69, 0.02, 18.55], [1.35, 2.33, 18.54], [2.69, 1.56, 31.02], [2.69, 3.2, 29.08], [4.11, 0.74, 29.08], [1.27, 0.74, 29.08], [-0.0, 3.12, 29.25], [2.69, 1.56, 27.1], [5.38, 0.0, 27.0], [2.69, 3.11, 25.0], [4.04, 0.78, 25.0], [1.34, 0.78, 25.0], [-0.0, 3.12, 25.0], [2.69, 1.56, 22.97], [5.38, 0.0, 22.9], [2.69, 3.04, 20.93], [3.97, 0.82, 20.93], [1.41, 0.82, 20.92], [-0.0, 3.11, 20.85], [5.38, 0.0, 18.95]], "largest_force_eV_per_A": 0.014}, "run_times": ["structure search with the learned potential PET-MAD and D3 (36 atoms): 113 s on 16 vCPUs (AMD EPYC).", "r²SCAN+rVV10 relaxation of a slab in our DFT code, 7 runs (18 to 36 atoms): 42 to 216 s each on 16 vCPUs (Intel Xeon).", "r²SCAN+rVV10 single point of a slab in our DFT code, 7 runs (18 to 36 atoms): 34 to 200 s each on 16 vCPUs (Intel Xeon)."]}